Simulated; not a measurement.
{"formula": "Cs2RbSn2Br7", "space_group": "I4/mmm", "property": "band gap", "method": {"name": "HSE06, without phonons or spin–orbit coupling, but for the values that name the coupling", "program": "dft", "known_error": "In our tests on 31 oxides and halides of Zn, Cd, Ga, In, Ge, Sn or Sb, HSE06's gap was nearly always narrower than the measured one, by 0.55 eV on average."}, "notes": ["The change that spin–orbit coupling makes to the gap is from HSE06 made self-consistent with it.", "If this is a halide perovskite, its gap with the coupling is far too narrow: in our tests by 0.5 eV with germanium, and in static cubic cells by 1.1 to 2.1 with tin and 1.5 with lead.", "Coordinates of k are in the reciprocal axes of the conventional cell."], "structure": {"cell": {"a": 5.753, "c": 29.17}, "sites": [["Cs", "4e", 0, 0, 0.1791], ["Rb", "2a", 0, 0, 0], ["Sn", "4e", 0, 0, 0.3999], ["Br", "2b", 0, 0, 0.5], ["Br", "4e", 0, 0, 0.3005], ["Br", "8g", 0, 0.5, 0.0942]], "relaxed_in": "r²SCAN+rVV10", "starting_structure": "a calculated one from the Alexandria database"}, "values": {"band_gap_eV": 1.34, "gap_type": "direct", "valence_top_at": "zone-boundary point k = (0.5, 0.5, 0)", "conduction_bottom_at": "zone-boundary point k = (0.5, 0.5, 0)", "least_direct_gap_eV": 1.34, "band_gap_with_spin_orbit_eV": 1.11, "least_direct_gap_with_spin_orbit_eV": 1.11}, "ground_state": {"method": "r²SCAN+rVV10", "program": "dft", "energy_above_hull_meV_per_atom": 34, "band_gap_eV": 1.05, "band_gap_with_spin_orbit_eV": 0.84, "magnetic_order": "none"}, "run_times": {"this_property": ["HSE06 single point with band energies, 2 runs (12 atoms): 7 s (9 k-points, bands at 1 k-point) and 21 s (49 k-points, bands at 2 k-points) on 16 vCPUs (Intel Xeon).", "HSE06+SOC single point with band energies (12 atoms, 9 k-points, bands at 1 k-point): 20 s on 16 vCPUs (AMD EPYC).", "Together these used 13 vCPU-minutes."]}}